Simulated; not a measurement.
{"formula": "C10H28Cl4N4O4", "space_group": "P-1", "property": "Bader charges", "method": {"name": "r²SCAN+rVV10, with Bader's analysis of the density", "program": "our DFT code", "known_error": "In our tests on over 100 crystals, our DFT code's and VASP's mean charges of an element differed by 0.01 e in the median, and by about 0.3 e at most, in perchlorates, where our DFT code's match a calculation with all the electrons."}, "notes": ["Sites are numbered by element in the order of the structure's list, and are given only where an element's atoms differ by 0.05 e or more.", "A Bader charge is not an oxidation state: in a salt it's usually smaller, and in an alloy it also counts how the atoms share the space.", "Our own script averages the atoms' charges, and gives any maximum of the density on a bond between two like atoms of a non-metal or metalloid to those atoms.", "The remaining notes are on the crystal's structure and ground state.", "In a crystal of molecules, the gap in r²SCAN+rVV10 was typically 35 to 45% narrower than by G₀W₀ in our tests."], "structure": {"cell": {"a": 7.645, "b": 8.307, "c": 8.623, "alpha": 67.17, "beta": 68.03, "gamma": 88.73}, "sites": [["C", "2i", 0.1149, 0.1019, 0.109], ["C", "2i", 0.1272, 0.309, 0.257], ["C", "2i", 0.1426, 0.291, 0.0841], ["C", "2i", 0.3769, 0.804, 0.4417], ["C", "2i", 0.3852, 0.7636, 0.283], ["H", "2i", 0.0217, 0.9702, 0.7804], ["H", "2i", 0.038, 0.3574, 0.0327], ["H", "2i", 0.1018, 0.7843, 0.3], ["H", "2i", 0.125, 0.0957, 0.9815], ["H", "2i", 0.1367, 0.4475, 0.2363], ["H", "2i", 0.1853, 0.5753, 0.6355], ["H", "2i", 0.2283, 0.725, 0.7191], ["H", "2i", 0.2385, 0.2513, 0.3017], ["H", "2i", 0.2683, 0.8154, 0.0891], ["H", "2i", 0.2828, 0.3589, 0.9783], ["H", "2i", 0.3624, 0.6216, 0.3212], ["H", "2i", 0.3831, 0.9448, 0.4092], ["H", "2i", 0.4757, 0.1793, 0.8286], ["H", "2i", 0.4995, 0.7583, 0.4736], ["O", "2i", 0.046, 0.7888, 0.5866], ["O", "2i", 0.2681, 0.023, 0.1571], ["N", "2i", 0.2067, 0.7106, 0.6106], ["N", "2i", 0.2425, 0.839, 0.208], ["Cl", "2i", 0.1759, 0.339, 0.6331], ["Cl", "2i", 0.3509, 0.7622, 0.8711]], "relaxed_in": "r²SCAN+rVV10", "starting_structure": "a measured one from the Crystallography Open Database"}, "values": {"mean_charges_e": {"C": 0.28, "H": 0.2, "O": -0.71, "N": -0.65, "Cl": -0.75}, "charges_of_unlike_sites_e": {"C1": 0.4, "C2": 0.42, "C3": 0.01, "C4": 0.29, "C5": 0.29, "H1": 0.06, "H2": 0.04, "H3": 0.5, "H4": 0.06, "H5": 0.05, "H6": 0.49, "H7": 0.49, "H8": 0.1, "H9": 0.5, "H10": 0.05, "H11": 0.11, "H12": 0.12, "H13": 0.1, "H14": 0.13}, "mean_basin_volumes_Å3": {"C": 7.9, "H": 5.1, "O": 12.4, "N": 9.6, "Cl": 35.7}}, "ground_state": {"method": "r²SCAN+rVV10", "program": "our DFT code", "energy_above_hull_meV_per_atom": 315, "magnetic_order": "none"}, "notes_on_the_results": {"notes": ["The basins leave out 2% of the cell, where the density is under 0.001 electrons per bohr³."]}, "run_times": {"this_property": ["Our DFT code, r²SCAN+rVV10 single point with Bader charges (50 atoms, 100 k-points): 30 s on 16 vCPUs (AMD EPYC)."]}}